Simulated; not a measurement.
{"series": "Core levels after adsorption of BF3 on amorphous SiO₂", "what_changes": "how the surface is ended", "about": "These values are gathered from the members' own records, and the series may have further members that aren't given here. A pair of members is compared in the methods that have both. The methods disagree on it if two put it in opposite orders, each by more than any stated margin, and it's otherwise too close to tell if one is within that margin. Signs are counted likewise. A percentage is null where the mean size is within the margin. Agreement between methods doesn't show that they're right.", "quantities": [{"quantity": "B 1s binding energy from the clean face's vacuum level, in eV", "methods_and_checks": ["Plane-wave PAW DFT in VASP 6.6.1, as the difference of total energies with and without a core hole, corrected on a surface for the hole's periodic images. Each functional takes the same structure, which r²SCAN+rVV10 in our DFT code relaxed, mostly from a learned potential's proposal. Each element's binding energies are tied to one measured line, so the functionals' agreement on their size shows little, and it's their changes between members that test them. The runs have a frozen core, and on our test molecules r²SCAN's 2p shifts of Al, Si, P and S were on average 6 to 7% larger than all-electron PySCF's, by up to 0.6 eV, and some metals' were off by as large a share or more. A small shift whose initial- and final-state parts nearly cancel can be off by a larger one. A member with unlike atoms of an element gives the sort that its note names. Unless the quantity names an element, that atom can be of another element from one member to the next, as the one that binds comes first. Outside metals each face has its own zero, its vacuum level, so a change of binding energy between faces includes that of their potentials, and spectra wouldn't show it as it stands. Members can differ in their site and coverage, and their own records have the known errors."], "members": [{"member": "amorphous SiO₂ with 4.1 OH per nm²", "note": "1s of B in BF3, bonded to 3 F, and to O of the surface; its sort is unchecked against measurements", "r²SCAN": 200.7, "HSE06": 200.62, "PBEsol": 200.56}, {"member": "dried amorphous SiO₂, with strained, exposed Si and 1.4 free OH per nm²", "note": "1s of B in BF3, bonded to 3 F, and to O of the surface; its sort is unchecked against measurements", "r²SCAN": 199.63, "HSE06": 199.53, "PBEsol": 199.52}], "agreement": {"margin": 0.1, "all methods": {"on_each_member's_sign": {"agree": 2, "disagree": 0}, "on_each_pair's_order": {"agree": 1, "disagree": 0}}, "HSE06 against r²SCAN": {"on_each_member's_sign": {"agree": 2, "disagree": 0}, "on_each_pair's_order": {"agree": 1, "disagree": 0}, "mean_difference": -0.09, "mean_absolute_difference_as_percent_of_the_mean_size": 0.0, "mean_absolute_difference_in_changes_between_members_as_percent_of_their_mean_size": 1.9}, "PBEsol against r²SCAN": {"on_each_member's_sign": {"agree": 2, "disagree": 0}, "on_each_pair's_order": {"agree": 1, "disagree": 0}, "mean_difference": -0.125, "mean_absolute_difference_as_percent_of_the_mean_size": 0.1, "mean_absolute_difference_in_changes_between_members_as_percent_of_their_mean_size": 2.8}}}, {"quantity": "shift from free BF3's B bonded to 3 F, in eV", "methods_and_checks": ["Plane-wave PAW DFT in VASP 6.6.1, as the difference of total energies with and without a core hole, corrected on a surface for the hole's periodic images. Each functional takes the same structure, which r²SCAN+rVV10 in our DFT code relaxed, mostly from a learned potential's proposal. Each element's binding energies are tied to one measured line, so the functionals' agreement on their size shows little, and it's their changes between members that test them. The runs have a frozen core, and on our test molecules r²SCAN's 2p shifts of Al, Si, P and S were on average 6 to 7% larger than all-electron PySCF's, by up to 0.6 eV, and some metals' were off by as large a share or more. A small shift whose initial- and final-state parts nearly cancel can be off by a larger one. A member with unlike atoms of an element gives the sort that its note names. Unless the quantity names an element, that atom can be of another element from one member to the next, as the one that binds comes first. Outside metals each face has its own zero, its vacuum level, so a change of binding energy between faces includes that of their potentials, and spectra wouldn't show it as it stands. Members can differ in their site and coverage, and their own records have the known errors."], "members": [{"member": "amorphous SiO₂ with 4.1 OH per nm²", "note": "1s of B in BF3, bonded to 3 F, and to O of the surface; counted from free BF3's B bonded to 3 F; its sort is unchecked against measurements", "r²SCAN": -2.21, "HSE06": -2.24, "PBEsol": -2.19}, {"member": "dried amorphous SiO₂, with strained, exposed Si and 1.4 free OH per nm²", "note": "1s of B in BF3, bonded to 3 F, and to O of the surface; counted from free BF3's B bonded to 3 F; its sort is unchecked against measurements", "r²SCAN": -3.28, "HSE06": -3.33, "PBEsol": -3.23}], "agreement": {"margin": 0.1, "all methods": {"on_each_member's_sign": {"agree": 2, "disagree": 0}, "on_each_pair's_order": {"agree": 1, "disagree": 0}}, "HSE06 against r²SCAN": {"on_each_member's_sign": {"agree": 2, "disagree": 0}, "on_each_pair's_order": {"agree": 1, "disagree": 0}, "mean_difference": -0.04, "mean_absolute_difference_as_percent_of_the_mean_size": 1.5, "mean_absolute_difference_in_changes_between_members_as_percent_of_their_mean_size": 1.9}, "PBEsol against r²SCAN": {"on_each_member's_sign": {"agree": 2, "disagree": 0}, "on_each_pair's_order": {"agree": 1, "disagree": 0}, "mean_difference": 0.035, "mean_absolute_difference_as_percent_of_the_mean_size": 1.3, "mean_absolute_difference_in_changes_between_members_as_percent_of_their_mean_size": 2.8}}}, {"quantity": "F 1s binding energy from the clean face's vacuum level, in eV", "methods_and_checks": ["Plane-wave PAW DFT in VASP 6.6.1, as the difference of total energies with and without a core hole, corrected on a surface for the hole's periodic images. Each functional takes the same structure, which r²SCAN+rVV10 in our DFT code relaxed, mostly from a learned potential's proposal. Each element's binding energies are tied to one measured line, so the functionals' agreement on their size shows little, and it's their changes between members that test them. The runs have a frozen core, and on our test molecules r²SCAN's 2p shifts of Al, Si, P and S were on average 6 to 7% larger than all-electron PySCF's, by up to 0.6 eV, and some metals' were off by as large a share or more. A small shift whose initial- and final-state parts nearly cancel can be off by a larger one. A member with unlike atoms of an element gives the sort that its note names. Unless the quantity names an element, that atom can be of another element from one member to the next, as the one that binds comes first. Outside metals each face has its own zero, its vacuum level, so a change of binding energy between faces includes that of their potentials, and spectra wouldn't show it as it stands. Members can differ in their site and coverage, and their own records have the known errors."], "members": [{"member": "amorphous SiO₂ with 4.1 OH per nm²", "note": "1s of F in BF3, bonded to B; the mean of 2 at 692.26 and 1 at 692.41 in r²SCAN; its sort is unchecked against measurements", "r²SCAN": 692.31, "HSE06": 692.27, "PBEsol": 692.26}, {"member": "dried amorphous SiO₂, with strained, exposed Si and 1.4 free OH per nm²", "note": "1s of F in BF3, bonded to B; its sort is unchecked against measurements", "r²SCAN": 691.3, "HSE06": 691.25, "PBEsol": 691.28}], "agreement": {"margin": 0.1, "all methods": {"on_each_member's_sign": {"agree": 2, "disagree": 0}, "on_each_pair's_order": {"agree": 1, "disagree": 0}}, "HSE06 against r²SCAN": {"on_each_member's_sign": {"agree": 2, "disagree": 0}, "on_each_pair's_order": {"agree": 1, "disagree": 0}, "mean_difference": -0.045, "mean_absolute_difference_as_percent_of_the_mean_size": 0.0, "mean_absolute_difference_in_changes_between_members_as_percent_of_their_mean_size": 1.0}, "PBEsol against r²SCAN": {"on_each_member's_sign": {"agree": 2, "disagree": 0}, "on_each_pair's_order": {"agree": 1, "disagree": 0}, "mean_difference": -0.035, "mean_absolute_difference_as_percent_of_the_mean_size": 0.0, "mean_absolute_difference_in_changes_between_members_as_percent_of_their_mean_size": 3.0}}}, {"quantity": "shift from free BF3's F bonded to B, in eV", "methods_and_checks": ["Plane-wave PAW DFT in VASP 6.6.1, as the difference of total energies with and without a core hole, corrected on a surface for the hole's periodic images. Each functional takes the same structure, which r²SCAN+rVV10 in our DFT code relaxed, mostly from a learned potential's proposal. Each element's binding energies are tied to one measured line, so the functionals' agreement on their size shows little, and it's their changes between members that test them. The runs have a frozen core, and on our test molecules r²SCAN's 2p shifts of Al, Si, P and S were on average 6 to 7% larger than all-electron PySCF's, by up to 0.6 eV, and some metals' were off by as large a share or more. A small shift whose initial- and final-state parts nearly cancel can be off by a larger one. A member with unlike atoms of an element gives the sort that its note names. Unless the quantity names an element, that atom can be of another element from one member to the next, as the one that binds comes first. Outside metals each face has its own zero, its vacuum level, so a change of binding energy between faces includes that of their potentials, and spectra wouldn't show it as it stands. Members can differ in their site and coverage, and their own records have the known errors."], "members": [{"member": "amorphous SiO₂ with 4.1 OH per nm²", "note": "1s of F in BF3, bonded to B; the mean of 2 at -2.55 and 1 at -2.40 in r²SCAN; counted from free BF3's F bonded to B; its sort is unchecked against measurements", "r²SCAN": -2.5, "HSE06": -2.54, "PBEsol": -2.53}, {"member": "dried amorphous SiO₂, with strained, exposed Si and 1.4 free OH per nm²", "note": "1s of F in BF3, bonded to B; counted from free BF3's F bonded to B; its sort is unchecked against measurements", "r²SCAN": -3.51, "HSE06": -3.56, "PBEsol": -3.5}], "agreement": {"margin": 0.1, "all methods": {"on_each_member's_sign": {"agree": 2, "disagree": 0}, "on_each_pair's_order": {"agree": 1, "disagree": 0}}, "HSE06 against r²SCAN": {"on_each_member's_sign": {"agree": 2, "disagree": 0}, "on_each_pair's_order": {"agree": 1, "disagree": 0}, "mean_difference": -0.045, "mean_absolute_difference_as_percent_of_the_mean_size": 1.5, "mean_absolute_difference_in_changes_between_members_as_percent_of_their_mean_size": 1.0}, "PBEsol against r²SCAN": {"on_each_member's_sign": {"agree": 2, "disagree": 0}, "on_each_pair's_order": {"agree": 1, "disagree": 0}, "mean_difference": -0.01, "mean_absolute_difference_as_percent_of_the_mean_size": 0.7, "mean_absolute_difference_in_changes_between_members_as_percent_of_their_mean_size": 4.0}}}, {"quantity": "shift from the substrate's own line, of a surface atom that the species has changed, in eV", "methods_and_checks": ["Plane-wave PAW DFT in VASP 6.6.1, as the difference of total energies with and without a core hole, corrected on a surface for the hole's periodic images. Each functional takes the same structure, which r²SCAN+rVV10 in our DFT code relaxed, mostly from a learned potential's proposal. Each element's binding energies are tied to one measured line, so the functionals' agreement on their size shows little, and it's their changes between members that test them. The runs have a frozen core, and on our test molecules r²SCAN's 2p shifts of Al, Si, P and S were on average 6 to 7% larger than all-electron PySCF's, by up to 0.6 eV, and some metals' were off by as large a share or more. A small shift whose initial- and final-state parts nearly cancel can be off by a larger one. A member with unlike atoms of an element gives the sort that its note names. Unless the quantity names an element, that atom can be of another element from one member to the next, as the one that binds comes first. Outside metals each face has its own zero, its vacuum level, so a change of binding energy between faces includes that of their potentials, and spectra wouldn't show it as it stands. Members can differ in their site and coverage, and their own records have the known errors."], "members": [{"member": "amorphous SiO₂ with 4.1 OH per nm²", "note": "1s of surface O bonded to H and Si, and to B of the species; its sort is unchecked against measurements", "r²SCAN": 1.61, "HSE06": 1.67, "PBEsol": 1.6}, {"member": "dried amorphous SiO₂, with strained, exposed Si and 1.4 free OH per nm²", "note": "1s of surface O bonded to 2 Si, and to B of the species; its sort is unchecked against measurements", "r²SCAN": -0.04, "HSE06": -0.01, "PBEsol": -0.01}], "agreement": {"margin": 0.1, "all methods": {"on_each_member's_sign": {"agree": 1, "disagree": 0, "too_close_to_tell": 1}, "on_each_pair's_order": {"agree": 1, "disagree": 0}}, "HSE06 against r²SCAN": {"on_each_member's_sign": {"agree": 1, "disagree": 0, "too_close_to_tell": 1}, "on_each_pair's_order": {"agree": 1, "disagree": 0}, "mean_difference": 0.045, "mean_absolute_difference_as_percent_of_the_mean_size": 5.5, "mean_absolute_difference_in_changes_between_members_as_percent_of_their_mean_size": 1.8}, "PBEsol against r²SCAN": {"on_each_member's_sign": {"agree": 1, "disagree": 0, "too_close_to_tell": 1}, "on_each_pair's_order": {"agree": 1, "disagree": 0}, "mean_difference": 0.01, "mean_absolute_difference_as_percent_of_the_mean_size": 2.4, "mean_absolute_difference_in_changes_between_members_as_percent_of_their_mean_size": 2.4}}}]}